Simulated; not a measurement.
{"property": "adsorption energy", "adsorbate": "OH", "adsorbate_name": "hydroxyl radical", "adsorbate_formula": "HO", "surface": "bare NiAl(110)", "series": ["Adsorption of OHx on bare NiAl(110), changing the number of H", "Adsorption of the radicals CH3, NH2, OH and F on bare NiAl(110), changing the element", "Adsorption of OH on bare silicides and aluminides, changing the compound"], "definition": "The energy of the slab with one adsorbate, less those of the relaxed clean slab and the free adsorbate, so that a negative one means binding. It has no zero-point, thermal or spin–orbit term.", "method": "Plane-wave PAW DFT, with a dipole correction and Gaussian smearing of 0.2 eV, extrapolated to none. r²SCAN+rVV10 relaxed the slabs at a cutoff of 570 eV with a shifted 2×2 mesh, and their energies are single points with a Γ-centred 3×3 mesh. rev-vdW-DF2, vdW-DF2 and RPBE each relaxed the lowest structure and its references again, with no search of its own (so a looser form may be lower in it) and with the slab scaled to its own lattice, at 510 eV (570 for vdW-DF2). The free adsorbate is in a box, at Γ with 0.01 eV of smearing. The DFT code's cutoffs are the middle of a smooth edge, and its single points have its search for lower electronic states. The slab's runs have no spin, and that with the adsorbate was tested for a magnetic state.", "slab": "The slab was cut from the bulk crystal, with 4 atomic layers. The lowest 2 are held at the bulk's places. Its cell has 32 Ni and 32 Al, and one adsorbate on one side, which is 1.08 per nm².", "search": "The learned potential PET-MAD with D3 and another learned potential proposed poses from 208 starts and 24 further moves. DFT took a few steps in 10 trials, and went on to relax 4. The search was for the whole molecule, and didn't look for its reactions, whose products may lie much lower. Starts were put in contact, so a barrier may lie between the gas and a structure here.", "known_errors": "Against 21 measured energies of atoms, CH₃, CO and NO on late transition metals, most at a higher coverage than ours, r²SCAN+rVV10 failed our check. It missed them by 0.55 eV on average (23% of their mean), always binding too strongly, and changes between like cases by 0.14 eV (38%). The other methods' errors in the energies were 20% in rev-vdW-DF2, 8% in vdW-DF2 and 8% in RPBE. For CO and NO alone r²SCAN+rVV10's error was 51%, and it put CO on another site on 4 of 5 metals where it is measured on top. Against the RPA on its own structures, on Cu, Ru, Mo and TiN, r²SCAN+rVV10 bound molecules more strongly by 0.42 eV on average (44%, in 38 cases), and atoms and radicals by 0.45 eV (12%, in 17). rev-vdW-DF2 did so by 21% and 13%. In 70 random cases, two searches that were at least as thorough as this one differed by over 0.05 eV in five (by up to 1.2 eV, or about 50%), and in a sixth only one of them found a minimum with the molecule whole. So a lower structure is missed in a few per cent or more. In 25 cases, 1.3 to 2 times the area moved the energy by 0.02 eV on average (1%), and 0.19 at most. On ten metallic faces two more held layers moved CO's and O's energies by 0.06 eV on average (2%), and by 0.13 at most.", "doubts": ["Some of these results are doubtful; see the notes after them."], "adsorption_energy_eV": {"r²SCAN+rVV10": -3.73, "rev-vdW-DF2": -3.82, "vdW-DF2": -3.53, "RPBE": -3.25}, "agreement": "The 4 functionals agree on the sign. They span 0.57 eV, or 15% of r²SCAN+rVV10's value.", "in_r²SCAN+rVV10": {"geometry": {"about": "A bond here is a distance within 0.4 Å of the sum of two covalent radii, or 0.3 Å with H.", "binding": "Its O is bonded to 2 Al and 1 Ni of the surface, in a hollow with no atom of the next layer beneath it.", "bonds_to_the_surface": {"adsorbate O to surface Al": {"ang": [1.94, 1.94], "bond_index_ICOBI": [0.39, 0.39]}, "adsorbate O to surface Ni": {"ang": [2.19], "bond_index_ICOBI": [0.11]}}, "height_of_its_lowest_O_over_the_outermost_Al_and_Ni_ang": 1.34, "its_most_changed_bonds_free_and_adsorbed_ang": {"O–H": [[0.973, 0.966]]}, "largest_move_in_the_slab_but_for_H_ang": {"Ni": 0.1}, "shortest_distance_to_its_periodic_images_ang": 9.72}, "parts_of_the_energy_eV": {"straining_the_slab": 0.11, "straining_the_adsorbate": 0.01, "joining_the_two_in_those_shapes": -3.85}, "rVV10's_term_within_the_whole_eV": -0.11, "bader_charges_e": {"net_on_the_adsorbate's_atoms": -0.89, "at_its_closest_bonds_before_and_after": {"surface Al": [1.51, 1.83], "adsorbate O": [-0.56, -1.51], "surface Ni": [-1.81, -1.42]}}, "dipole_of_the_free_adsorbate_debye": 1.64, "work_function_clean_and_covered_eV": [4.87, 4.29], "d_band_centre_of_the_clean_site_from_the_fermi_level_eV": {"Ni": -1.65}, "moments_muB": {"free_adsorbate": 1.0, "clean_slab": 0.0, "slab_with_the_adsorbate": 0.0, "of_which_on_the_adsorbate_by_hirshfeld": 0.0}, "vibrations": {"about": "Harmonic and unscaled. The slab is fixed but for atoms bonded to the adsorbate (unless 6.5 or more times as heavy as their partner), so some modes are partly the slab's. The zero-point change is with all of it fixed. The adsorbed list has only modes with over 12% of their kinetic energy on the adsorbate. Modes against the surface are rough, and those under 100 cm⁻¹ aren't listed.", "free_per_cm": [3716], "adsorbed_per_cm": [3737, 765, 505, 389, 352, 276, 182, 180, 172, 134], "change_of_zero_point_energy_on_adsorption_eV": 0.12}, "other_relaxed_structures": [{"binding": "Its O is bonded to 1 Al and 1 Ni of the surface.", "closest_bonds": ["adsorbate O to surface Al, 1.81 Å", "adsorbate O to surface Ni, 2.08 Å"], "energy_from_the_same_zero_eV": -3.56}, {"binding": "Its O is bonded to 1 Al and 2 Ni of the surface, in a hollow with no atom of the next layer beneath it.", "closest_bonds": ["adsorbate O to surface Al, 1.80 Å", "adsorbate O to surface Ni, 2.20 Å"], "energy_from_the_same_zero_eV": -3.48}], "structure": {"about": "In Å, from the slab's nearest atom, with z along the outward normal.", "cell_ang": [[11.43, 0.0, 0.0], [-5.715, 8.082, 0.0], [0.0, 0.0, 23.0]], "adsorbate": ["O 1.44 0.48 1.20", "H 1.44 0.75 2.12"], "nearest_atoms_of_the_slab": ["Al 0.00 0.00 0.00", "Al 2.90 0.01 0.00", "Ni 1.45 2.14 -0.24", "Ni 1.45 -2.06 -0.30", "Ni 1.45 0.01 -2.09", "Ni -1.43 2.04 -0.26", "Ni 4.33 2.04 -0.26", "Al 0.02 2.03 -2.14", "Al 2.88 2.03 -2.14", "Ni -1.40 -2.00 -0.24"]}}, "as_the_other_functionals_relaxed_it": {"rev-vdW-DF2": {"lattice_longer_by_percent": 0.8, "binding": "Its O is bonded to 2 Al of the surface.", "bond_from_its_O_to_Al_ang": 1.94}, "vdW-DF2": {"lattice_longer_by_percent": 2.8, "binding": "Its O is bonded to 2 Al of the surface.", "bond_from_its_O_to_Al_ang": 1.95}, "RPBE": {"lattice_longer_by_percent": 2.1, "binding": "Its O is bonded to 2 Al of the surface.", "bond_from_its_O_to_Al_ang": 1.97}}, "orbital_levels_from_the_vacuum_eV": {"about": "An empty level within 1.2 eV of the vacuum is left out.", "r²SCAN+rVV10": {"free_adsorbate": {"highest_filled": -7.69, "lowest_empty": -5.34}}}, "notes_on_the_results": {"doubts": ["The other functionals all moved it to another site, which r²SCAN+rVV10's search may have missed."]}, "runs_below": "They are those on the slab with its adsorbate, and any that ran out of memory. The references' had like inputs, and are left out with their warnings. The first steps were stopped after six on purpose, which the DFT code can call a failure.", "run_times": ["relaxations with a learned potential, and not DFT (66 atoms): 9 s on one shared H100.", "search for poses with the learned potential PET-MAD-S 1.6.0 and D3 (66 atoms): 407 s on 16 vCPUs (AMD EPYC).", "r²SCAN+rVV10 first steps from several poses in the DFT code, 3 runs (66 atoms): 244 to 334 s each on 8 vCPUs (AMD EPYC).", "r²SCAN+rVV10 relaxation (66 atoms): 65 s on 8 vCPUs (AMD EPYC).", "r²SCAN+rVV10 forces at displaced structures, for vibrations, in the DFT code (66 atoms): 1,050 s on 8 vCPUs (AMD EPYC).", "r²SCAN+rVV10 single point, 3 runs (66 atoms): 223 to 1,710 s each on 8 vCPUs (AMD EPYC, Intel Xeon).", "rev-vdW-DF2 relaxation (66 atoms): 108 s on 8 vCPUs (AMD EPYC).", "rev-vdW-DF2 single point (66 atoms): 85 s on 8 vCPUs (Intel Xeon).", "vdW-DF2 relaxation (66 atoms): 174 s on 8 vCPUs (AMD EPYC).", "vdW-DF2 single point (66 atoms): 151 s on 8 vCPUs (Intel Xeon).", "RPBE relaxation (66 atoms): 164 s on 8 vCPUs (Intel Xeon).", "RPBE single point (66 atoms): 32 s on 8 vCPUs (AMD EPYC)."]}